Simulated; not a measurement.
{"formula": "RbMn3AlO8", "space_group": "Cm", "property": "magnetic ground state among collinear orders", "method": {"name": "r²SCAN+U (U = 1.7 eV on Mn)", "program": "dft", "known_error": "On oxides and halides with a U in our tests, it told rightly whether a magnet has a net moment or is an antiferromagnet in 158 of 184, missed measured ordered moments by 0.3 μB on average, and gave an order to 10 of 11 that really have none. Its competing phases and elements may have used any of our builds. Put on one zero, their energies agreed within 0.13 meV per atom in nine of ten, but about one magnetic run in fifty ended in another state."}, "notes": ["The moments are spins alone, and a site's is that within a sphere whose radius is about 0.4 of its atom's shortest bond.", "A label such as Mn1 counts that element's sites, in the structure's order.", "In our tests on oxides, the gap in r²SCAN with a U missed measured ones by 0.5 eV on average, and was about as often too wide as too narrow."], "caution": "Some of these results are doubtful; see the notes after them.", "values": {"magnetic_order": "antiferromagnetic", "kind_of_order_is_decided_in_this_method": true, "net_moment_μB_per_formula_unit": 0.0, "site_moments_μB": {"Mn1": [2.6, -2.6], "Mn2": [2.56, -2.56], "Mn3": [2.61, -2.61], "O2": [0.05, -0.05], "O4": [0.04, -0.04], "O5": [0.04, -0.04], "O7": [0.06, -0.06]}, "list_of_orders": [{"order": "spins opposed in none of the Mn1–Mn1 pairs at 2.89 Å, none of the Mn2–Mn3 pairs at 2.94 Å, all of the Mn1–Mn3 pairs at 3.45 Å, none of the Mn1–Mn2 pairs at 3.46 Å and none at 4.99 Å", "energy_meV_per_magnetic_atom": -6.2}, {"order": "the ground state's order (spins opposed in none of the Mn1–Mn1 pairs at 2.89 Å, none of the Mn2–Mn3 pairs at 2.94 Å, all of the Mn1–Mn3 pairs at 3.45 Å, all of the Mn1–Mn2 pairs at 3.46 Å and none at 4.99 Å)", "energy_meV_per_magnetic_atom": -6.0}, {"order": "spins opposed in none of the Mn1–Mn1 pairs at 2.89 Å, none of the Mn2–Mn3 pairs at 2.94 Å, all of the Mn1–Mn3 pairs at 3.45 Å, none of the Mn1–Mn2 pairs at 3.46 Å and all at 4.99 Å", "energy_meV_per_magnetic_atom": -4.4}, {"order": "parallel spins", "energy_meV_per_magnetic_atom": 0}, {"order": "spins opposed in all of the Mn1–Mn1 pairs at 2.89 Å, half of the Mn2–Mn3 pairs at 2.94 Å, half of the Mn1–Mn3 pairs at 3.45 Å, half of the Mn1–Mn2 pairs at 3.46 Å and none at 4.99 Å", "energy_meV_per_magnetic_atom": 10.4}]}, "structure": {"cell": {"a": 13.772, "b": 2.891, "c": 9.746, "beta": 134.85}, "sites": [["Rb", "2a", 0, 0, 0], ["Mn", "2a", 0.1591, 0, 0.8251], ["Mn", "2a", 0.3379, 0, 0.4829], ["Mn", "2a", 0.6681, 0, 0.5143], ["Al", "2a", 0.8519, 0, 0.1877], ["O", "2a", 0.0449, 0, 0.3766], ["O", "2a", 0.2989, 0, 0.6418], ["O", "2a", 0.336, 0, 0.2933], ["O", "2a", 0.346, 0, 0.0506], ["O", "2a", 0.6555, 0, 0.9484], ["O", "2a", 0.6695, 0, 0.7083], ["O", "2a", 0.7058, 0, 0.3582], ["O", "2a", 0.9602, 0, 0.6208]], "relaxed_in": "r²SCAN+U (U = 1.7 eV on Mn)", "starting_structure": "a guess, made by putting other elements into another crystal's structure, and relaxing or resizing it with learned potentials"}, "ground_state": {"method": "r²SCAN+U", "program": "dft", "energy_above_hull_meV_per_atom": 0}, "notes_on_the_results": {"notes": ["By their coarse meshes of k-points, the list's energies can be several meV off.", "Spins are parallel out to 2.94 Å, and opposed in all of the Mn1–Mn3 pairs at 3.44 Å and in all of the Mn1–Mn2 pairs at 3.46 Å. The spins form (001) layers 2.3 to 4.7 Å apart, two up and two down.", "This is the lowest state found from 25 collinear starts. The list's distances and energies, per Mn, are from rougher runs with fewer k-points, on the structure relaxed from parallel spins. With the two compared states relaxed and with the full k-points, this state lies 7.5 meV per Mn below parallel spins. The order that is lowest in the list has no final run to set against this one, so the pattern of the opposed spins is in doubt. The list leaves out further states, from −4.3 up."]}}